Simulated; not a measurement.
{"formula": "Ca7NbSi2N9", "space_group": "P2_1/m", "property": "Seebeck coefficient against doping and temperature", "of": {"carriers": "holes"}, "method": {"name": "Boltzmann equation at a constant relaxation time, on r²SCAN's bands with spin–orbit coupling", "program": "The DFT code and BoltzTraP2 26.3.1", "known_error": "In our only tests with gaps over 1 eV in r²SCAN, on three oxides and TiCoSb, whose gaps reach 2.2 eV, it fell short of all 14 measured coefficients, typically by a third. Our checks add no k-points between the lines that a note describes, so a value can occasionally be off by several times what they show, above all where many bands cross near an edge, as in a supercell."}, "notes": ["Each mass is that of one parabolic band with as many holes and the same conductivity or Seebeck coefficient.", "While one sign of carrier conducts, the coefficient depends on how the relaxation time changes with energy, and not on its length. The second set of values has scattering in proportion to the density of states, which in doped crystals missed measurements by more, nearly always falling short, and sometimes had the wrong sign.", "The highest power factor is sought among the dopings of 10¹⁷ to 10²¹ per cm³ that give the coefficient the carriers' own sign, and leave the Fermi level within 0.5 eV of the gap.", "Doping only moves the Fermi level in the static crystal's bands, which is crude at 10²¹ per cm³. Phonon drag and polarons are left out, and whether the crystal can be so doped or so heated isn't calculated.", "The remaining notes are on the crystal's structure and ground state.", "The gap in r²SCAN is typically 20 to 30% too narrow, by our tests."], "caution": "Some of these results are doubtful; see the notes after them.", "structure": {"cell": {"a": 6.022, "b": 9.885, "c": 8.964, "beta": 92}, "sites": [["Ca", "2e", 0.0902, 0.25, 0.1987], ["Ca", "4f", 0.0691, 0.5781, 0.1691], ["Ca", "4f", 0.2488, 0.078, 0.5049], ["Ca", "4f", 0.4321, 0.5558, 0.8336], ["Nb", "2e", 0.7204, 0.25, 0.438], ["Si", "2e", 0.324, 0.25, 0.938], ["Si", "2e", 0.5411, 0.25, 0.7223], ["N", "2e", 0.2467, 0.25, 0.7412], ["N", "2e", 0.4431, 0.25, 0.3332], ["N", "2e", 0.62, 0.25, 0.9158], ["N", "4f", 0.1155, 0.5986, 0.6575], ["N", "4f", 0.2327, 0.1007, 0.0181], ["N", "4f", 0.3664, 0.6098, 0.3695]], "relaxed_in": "r²SCAN", "starting_structure": "a calculated one from the Materials Project"}, "values": {"net_doping_per_cm3": [1e+18, 1e+19, 1e+20, 1e+21], "seebeck_coefficient_microvolt_per_K": {"300 K": [604, 406, 214, 68], "600 K": [694, 496, 300, 124], "900 K": [744, 546, 349, 160]}, "seebeck_coefficient_with_scattering_by_density_of_states_microvolt_per_K": {"300 K": [558, 360, 166, 7], "600 K": [635, 437, 240, 60], "900 K": [688, 489, 292, 104]}, "seebeck_coefficient_by_axis_microvolt_per_K": {"best conducting": {"300 K": [607, 409, 218, 74], "600 K": [699, 501, 305, 127], "900 K": [745, 547, 349, 157]}, "second": {"300 K": [597, 399, 204, 45], "600 K": [676, 478, 282, 104], "900 K": [732, 534, 337, 153]}, "third": {"300 K": [null, null, null, 140], "600 K": [779, 581, 386, 203], "900 K": [823, 625, 427, 229]}}, "conductivity_over_relaxation_time_1e18_per_ohm_m_s": {"300 K": [0.022, 0.22, 2.1, 14], "600 K": [0.015, 0.15, 1.5, 11], "900 K": [0.011, 0.11, 1.0, 8.7]}, "conductivity_over_relaxation_time_by_axis_1e18_per_ohm_m_s": {"best conducting": {"300 K": [0.042, 0.42, 4.1, 29], "600 K": [0.03, 0.3, 2.9, 23], "900 K": [0.022, 0.22, 2.1, 18]}, "second": {"300 K": [0.022, 0.22, 2.1, 12], "600 K": [0.014, 0.14, 1.3, 8.8], "900 K": [0.009, 0.09, 0.88, 6.8]}, "third": {"300 K": [null, null, null, 1.2], "600 K": [0.0012, 0.012, 0.12, 1.3], "900 K": [0.0013, 0.013, 0.13, 1.3]}}, "fermi_level_below_the_valence_band_top_eV": {"300 K": [-0.12, -0.06, 0.0, 0.11], "600 K": [-0.31, -0.19, -0.07, 0.08], "900 K": [-0.52, -0.34, -0.16, 0.04]}, "conductivity_mass_in_electron_masses": {"300 K": [1.3, 1.3, 1.4, 2.0], "600 K": [1.9, 1.9, 1.9, 2.5], "900 K": [2.6, 2.6, 2.7, 3.2]}, "seebeck_mass_in_electron_masses": {"300 K": [2.4, 2.4, 2.3, 2.3], "600 K": [2.4, 2.4, 2.4, 2.3], "900 K": [2.3, 2.3, 2.3, 2.2]}, "highest_power_factor_over_relaxation_time_1e10_W_per_m_K2_s": {"300 K": 10, "600 K": 19, "900 K": 23}, "doping_at_that_power_factor_per_cm3": {"300 K": 2e+20, "600 K": 5e+20, "900 K": 7e+20}, "seebeck_coefficient_at_that_power_factor_microvolt_per_K": {"300 K": 163, "600 K": 175, "900 K": 184}, "gap_of_these_bands_eV": 2.41}, "ground_state": {"method": "r²SCAN", "program": "dft", "energy_above_hull_meV_per_atom": 0, "magnetic_order": "none"}, "notes_on_the_results": {"notes": ["The bands have a gap of 2.41 eV, against a gap of 2.41 eV without spin–orbit coupling.", "Within 0.3 eV of their top, the valence bands have maxima at Γ (one valley), at the zone-boundary point k = (0, 0, 0.5) (one valley, 0.08 eV lower), at a point near k = (0.08, 0, 0.38) (2 valleys, 0.11 eV lower) and at the zone-boundary point k = (0.5, 0, −0.5) (one valley, 0.24 eV lower). Here k is in the reciprocal axes of the conventional cell. Valleys with a barrier of under 15 meV between them count as one. Where two bands cross, the interpolation can make the crossing look like a valley.", "The sums count the calculated bands' states within 1.2 eV of the band edges, with BoltzTraP2's limit on the Fermi function's argument (fd._FD_XMAX) set to 60. For the second set, our script finds the mean squared velocity at each energy in bins of 0.005 meV, on up to eight randomly shifted k-meshes.", "BoltzTraP2 interpolated the bands from 730 k-points that symmetry leaves distinct, and misses further points near the edges by about 1 meV. The crystal's lattice planes lie up to 9.9 Å apart, so each k-point near a band edge was put on a line of 12 across the zone, at right angles to those planes. As a check, the sums were repeated with lines of half as many, and with a Fourier series that is smoother from one line to the next, each time with other random shifts. That changes the given tables of Seebeck coefficients and conductivities by 4% or less, with a coefficient's size taken as at least 86 μV/K and at most 500. Any that it changes by over 5%, or doesn't give, is null, as is an axis's coefficient wherever its conductivity is. So is any mass or power factor that rests on one, or itself changes by over 10%, or whose best doping isn't settled.", "The values without an axis are for grains of all orientations side by side. In so low a symmetry the axes are the conductivity's principal ones, which are found anew at each doping and temperature. It can conduct under 5% as well along the third as it does at best, so the coefficient there is of little use."]}, "run_times": {"this_property": ["r²SCAN+SOC single point with band energies, 3 runs (38 atoms, 24 k-points): from 60 s (bands at 28 k-points) to 3.9 min (bands at 142 k-points) on 16 vCPUs (AMD EPYC), summing to 6.8 min.", "r²SCAN+SOC single point with band energies, 4 runs (38 atoms, 24 k-points): from 7.6 min to 23 min (both of those: bands at 117 k-points) on 16 vCPUs (Intel Xeon), summing to 56 min.", "BoltzTraP2, band interpolation and Boltzmann transport, 3 runs (38 atoms, 24 bands): from 10 s to 10 s (both of those: 730 irreducible k-points) on 4 vCPUs (AMD EPYC), summing to 30 s.", "BoltzTraP2, band interpolation and search for valleys (38 atoms, 24 bands, 267 irreducible k-points): 2 s on 4 vCPUs (AMD EPYC).", "Together these used 17 vCPU-hours."]}}